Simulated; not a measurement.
{"material": "amorphous SiO₂/largely crystalline HfO₂ with an oxide layer of 75% B and 25% Tm", "family": "dipole layers between amorphous silica and largely crystalline hafnia", "design": {"dopant": "Tm", "codopant": "B", "share": 75}, "added_cations_1e14_per_cm2": {"B": 5.44, "Tm": 1.81}, "method": "Learned potentials made this structure. NEP89 quenched the two films, and PET-MAD relaxed them, and then, with every mass set to 25 u, melted the middle of the stack at 5000 K, held it at 3200 K for 4.5 ps, cooled it to 1400 K in 9 ps and then to 100 K, and relaxed it. r²SCAN in our DFT code at 500 eV (PAW, Γ point, dipole correction) then relaxed it for up to 12 steps, towards 0.12 eV/Å. Atoms tagged 0 stayed where the potentials put them, and those tagged 2 moved as one body. The undoped stacks' and crystalline oxides' values were calculated beforehand in our DFT code, with the same PAW files. A threshold shift is the vacuum step of a blank, which is the same stack with a layer of HfO₂, less this stack's. The learned potential is poor for open 4f shells, so it melted Lu in place of Tm, and only the DFT relaxation tells the two apart. There Tm is trivalent, with its 4f electrons held in the core, so their levels are left out of the gap.", "check_against_measurements": "This method missed its check: for six elements, differences between mean shifts were 0.32 V off, where 0.25 was allowed and predicting no change gives 0.44. That supports a large change's direction, and not its size. The other quantities are unchecked. No measured shift was compared for B. No measured shift was compared for Tm.", "limits": "There is no silicon channel, gate metal or fixed charge, and the layer was put at the interface by hand. The potentials have no explicit long-range electrostatics. PET-MAD's energies favour large dipoles more than r²SCAN's do, so it probably exaggerates differences between layers. The slab's free faces can set its gap. The melt's height is fixed by an assumed volume for each oxide, which the added thickness mostly repeats.", "note": "This is one small glass. Its step scatters from glass to glass by 0.6 to 1.2 V, depending on the layer, so only the mean of many is a prediction. A state's shares are as our DFT code divides it among the atoms, and another division would give other shares.", "caution": "Some of these results are doubtful; see the notes after them.", "zero_of_the_shifts": "The blank only adds HfO₂ to HfO₂, which should shift nothing, yet its vacuum step lies 0.26 ± 0.05 V from that of the stack with no layer, for an unknown cause. So the zero of these shifts is unsure by about that much, and those from the blank were mostly more negative than the measured ones. This layer's mean shift is negative from the blank and positive from the stack with no layer, so the calculation doesn't show which way it moves a threshold.", "threshold_shift_of_all_cells_V": {"mean": -0.228, "standard_error": 0.086, "cells": 127, "mean_from_the_stack_with_no_layer": 0.036}, "r2SCAN": {"vacuum_step_hafnia_less_silica_eV": -1.285, "slab_gap_eV": 3.907, "highest_filled_state_shares": {"O": 0.96, "Si": 0.0, "Hf": 0.04, "B": 0.0, "Tm": 0.0}, "lowest_empty_state_shares": {"O": 0.38, "Si": 0.0, "Hf": 0.61, "B": 0.01, "Tm": 0.0}, "threshold_shift_V": -0.355, "largest_force_left_eV_per_angstrom": 0.056, "dopants": {"B": {"effective_coordination_number": 3.15, "oxygen_bond_angstrom": 1.389, "share_of_its_oxygens_on_Si": 0.39, "share_of_its_oxygens_on_Hf": 0.56}, "Tm": {"effective_coordination_number": 4.85, "oxygen_bond_angstrom": 2.2, "share_of_its_oxygens_on_Si": 0.45, "share_of_its_oxygens_on_Hf": 0.64}}, "Si_O_Si_bridges": 42, "oxygens_on_one_Si": 12, "O_O_bonds": 0}, "HSE06_on_that_structure": {"vacuum_step_hafnia_less_silica_eV": -1.396, "slab_gap_eV": 4.984}, "structure_from_the_learned_potentials": {"cell_angstrom": [10.5, 10.5, 29.0], "elements": "O O Si O Si O Si O O O O Si O Si O O Si O O O O O O Si O O O O Si O O O Si Si Si O O Si O O Si O Si O O Si Si O O Si O Si Si O Si Si O O O O O O O O O O O Si O O Si Si O O Hf Hf O O O Hf Hf O O O O Hf Hf O Hf O Hf Hf O O O O O O O Hf Hf O O O O O O O O O Hf Hf O O O Hf Hf O O Hf O Hf O O O O Hf O Hf Hf O Hf Hf O O O O O Hf O Hf O O O B O O B O Tm B Tm O B B O O O O B O O O O", "tags": "00001100111011010101000000110000100001011011001110101111010001100100101011122122111212212221211121221111211112211212122221222111222112221212122111111111111111111111", "positions_angstrom": [[2.664, 7.051, 7.594], [5.564, 3.476, 8.066], [6.219, 0.589, 7.096], [2.446, 10.055, 9.006], [5.504, 7.027, 10.919], [8.189, 9.545, 11.733], [6.163, 3.412, 6.565], [1.375, 8.033, 5.561], [10.115, 0.466, 12.82], [6.834, 6.584, 10.141], [5.244, 2.834, 12.496], [8.824, 4.387, 7.383], [5.352, 5.96, 12.125], [3.775, 3.314, 13.089], [7.292, 1.156, 8.208], [1.072, 5.43, 10.863], [5.41, 6.345, 6.072], [4.186, 7.035, 9.965], [6.736, 7.254, 5.762], [0.072, 10.008, 10.353], [0.376, 8.959, 7.813], [8.032, 5.595, 8.063], [9.531, 3.603, 8.623], [0.558, 3.048, 8.645], [3.46, 4.846, 8.644], [6.916, 9.828, 6.361], [4.05, 9.248, 15.389], [6.302, 0.192, 10.407], [0.179, 8.973, 6.214], [4.008, 6.889, 5.378], [3.392, 2.081, 8.666], [5.607, 4.732, 5.748], [1.082, 3.914, 11.464], [7.649, 8.38, 6.553], [3.836, 6.4, 8.521], [9.908, 4.815, 6.242], [5.872, 1.86, 6.098], [9.442, 0.043, 11.377], [5.21, 6.528, 7.67], [1.276, 7.858, 10.131], [10.117, 0.844, 14.406], [7.77, 8.082, 8.163], [5.088, 5.855, 13.706], [9.431, 6.816, 9.887], [9.162, 8.438, 5.915], [3.307, 0.58, 8.043], [8.031, 6.8, 9.105], [10.115, 10.171, 15.506], [10.391, 3.753, 12.505], [0.934, 4.253, 6.137], [10.203, 7.106, 12.355], [4.21, 3.451, 8.929], [7.295, 1.346, 9.844], [5.984, 0.037, 13.063], [1.043, 9.243, 9.29], [6.555, 9.821, 11.76], [0.987, 2.714, 5.515], [4.56, 3.583, 10.476], [1.383, 4.032, 7.666], [1.86, 5.415, 5.504], [4.829, 0.07, 7.792], [1.043, 2.938, 10.159], [8.773, 1.241, 10.499], [2.594, 0.757, 6.588], [7.766, 3.491, 6.584], [6.46, 2.13, 15.315], [0.278, 0.039, 5.708], [2.464, 6.873, 5.974], [5.715, 8.46, 11.582], [0.528, 1.597, 7.897], [0.24, 6.812, 10.84], [1.073, 1.298, 6.367], [7.654, 6.748, 18.903], [5.41, 3.5, 20.087], [8.676, 5.778, 17.446], [2.552, 8.646, 23.202], [1.081, 8.648, 21.808], [3.007, 3.009, 19.448], [9.052, 8.657, 21.601], [2.553, 1.644, 23.201], [6.372, 8.566, 19.205], [0.225, 10.48, 19.858], [1.235, 4.631, 15.598], [1.406, 10.397, 23.622], [0.683, 2.023, 14.76], [2.552, 5.142, 23.199], [10.469, 3.395, 22.086], [9.035, 8.225, 14.097], [7.806, 5.147, 23.186], [3.85, 6.894, 23.572], [5.215, 6.896, 22.096], [4.724, 1.586, 19.458], [3.849, 10.395, 23.577], [3.027, 0.828, 16.409], [10.417, 7.095, 19.938], [4.006, 3.558, 16.45], [9.052, 1.646, 21.604], [5.722, 1.953, 17.858], [1.084, 5.144, 21.803], [5.213, 10.396, 22.098], [6.685, 5.171, 19.664], [8.211, 4.62, 15.776], [5.667, 10.364, 19.97], [7.343, 10.449, 15.527], [3.798, 8.65, 21.616], [3.071, 0.434, 18.975], [8.286, 9.066, 18.092], [1.484, 8.78, 17.942], [7.611, 4.16, 18.224], [6.328, 8.647, 21.802], [5.216, 3.395, 22.096], [3.67, 4.876, 19.461], [0.977, 2.563, 17.739], [6.33, 1.644, 21.809], [2.355, 5.824, 18.454], [10.471, 6.896, 22.084], [1.402, 6.237, 16.828], [9.103, 6.899, 23.554], [6.66, 10.394, 23.62], [7.805, 8.647, 23.188], [9.056, 5.148, 21.601], [2.346, 2.624, 15.935], [1.405, 3.396, 23.622], [9.101, 10.399, 23.564], [3.802, 1.643, 21.615], [4.968, 8.757, 17.934], [3.186, 9.541, 17.352], [0.191, 3.234, 19.797], [7.807, 1.645, 23.192], [10.467, 10.399, 22.089], [3.85, 3.391, 23.572], [10.243, 8.663, 18.937], [1.454, 1.549, 19.558], [6.33, 5.147, 21.802], [6.661, 3.399, 23.617], [1.408, 6.893, 23.617], [5.372, 6.808, 20.015], [9.1, 3.398, 23.557], [8.614, 8.879, 15.927], [3.802, 5.142, 21.615], [5.954, 3.57, 16.802], [1.084, 1.647, 21.807], [6.662, 6.898, 23.615], [8.726, 1.773, 14.69], [7.724, 5.795, 14.974], [10.395, 4.74, 17.885], [10.112, 7.266, 16.976], [0.302, 3.58, 18.47], [7.712, 6.922, 15.953], [4.926, 0.611, 14.697], [7.532, 1.272, 15.195], [9.953, 3.905, 14.47], [6.728, 2.706, 10.549], [3.798, 7.924, 15.162], [9.315, 7.113, 13.408], [5.23, 5.055, 18.176], [8.761, 5.902, 13.89], [2.499, 3.532, 12.159], [3.444, 2.137, 14.164], [5.566, 3.016, 11.175], [4.492, 7.259, 14.22], [6.39, 5.429, 14.562], [2.82, 7.389, 15.973], [3.997, 4.692, 13.91]]}, "structure_after_r2SCAN": {"cell_angstrom": [10.5, 10.5, 29.0], "elements": "O O Si O Si O Si O O O O Si O Si O O Si O O O O O O Si O O O O Si O O O Si Si Si O O Si O O Si O Si O O Si Si O O Si O Si Si O Si Si O O O O O O O O O O O Si O O Si Si O O Hf Hf O O O Hf Hf O O O O Hf Hf O Hf O Hf Hf O O O O O O O Hf Hf O O O O O O O O O Hf Hf O O O Hf Hf O O Hf O Hf O O O O Hf O Hf Hf O Hf Hf O O O O O Hf O Hf O O O B O O B O Tm B Tm O B B O O O O B O O O O", "tags": "00001100111011010101000000110000100001011011001110101111010001100100101011122122111212212221211121221111211112211212122221222111222112221212122111111111111111111111", "positions_angstrom": [[2.664, 7.051, 7.594], [5.564, 3.476, 8.066], [6.219, 0.589, 7.096], [2.446, 10.055, 9.006], [5.551, 7.023, 10.904], [8.229, 9.539, 11.71], [6.163, 3.412, 6.565], [1.375, 8.033, 5.561], [10.206, 0.443, 12.781], [6.887, 6.592, 10.139], [5.336, 2.887, 12.474], [8.824, 4.387, 7.383], [5.469, 5.938, 12.101], [3.858, 3.356, 13.047], [7.292, 1.156, 8.208], [1.124, 5.423, 10.816], [5.41, 6.345, 6.072], [4.216, 7.012, 9.973], [6.736, 7.254, 5.762], [0.092, 9.98, 10.336], [0.376, 8.959, 7.813], [8.032, 5.595, 8.063], [9.531, 3.603, 8.623], [0.558, 3.048, 8.645], [3.46, 4.846, 8.644], [6.916, 9.828, 6.361], [4.202, 9.244, 15.347], [6.333, 0.216, 10.408], [0.179, 8.973, 6.214], [4.008, 6.889, 5.378], [3.392, 2.081, 8.666], [5.607, 4.732, 5.748], [1.149, 3.916, 11.427], [7.649, 8.38, 6.553], [3.836, 6.4, 8.521], [9.908, 4.815, 6.242], [5.872, 1.86, 6.098], [9.482, 0.034, 11.359], [5.21, 6.528, 7.67], [1.331, 7.848, 10.095], [10.271, 0.826, 14.364], [7.77, 8.082, 8.163], [5.224, 5.844, 13.682], [9.484, 6.815, 9.842], [9.162, 8.438, 5.915], [3.307, 0.58, 8.043], [8.066, 6.804, 9.093], [10.271, 10.144, 15.458], [10.46, 3.74, 12.461], [0.934, 4.253, 6.137], [10.281, 7.128, 12.301], [4.21, 3.451, 8.929], [7.333, 1.358, 9.836], [6.061, 0.033, 13.049], [1.061, 9.231, 9.272], [6.598, 9.817, 11.736], [0.987, 2.714, 5.515], [4.603, 3.581, 10.462], [1.383, 4.032, 7.666], [1.86, 5.415, 5.504], [4.829, 0.07, 7.792], [1.087, 2.921, 10.142], [8.811, 1.237, 10.492], [2.594, 0.757, 6.588], [7.766, 3.491, 6.584], [6.63, 2.151, 15.196], [0.278, 0.039, 5.708], [2.464, 6.873, 5.974], [5.75, 8.464, 11.552], [0.528, 1.597, 7.897], [0.293, 6.803, 10.789], [1.073, 1.298, 6.367], [8.001, 6.698, 18.848], [5.748, 3.454, 19.998], [8.926, 5.743, 17.353], [2.972, 8.605, 23.121], [1.502, 8.608, 21.727], [3.332, 2.953, 19.389], [9.473, 8.616, 21.52], [2.974, 1.603, 23.12], [6.661, 8.544, 19.108], [0.575, 10.422, 19.771], [1.405, 4.623, 15.555], [1.827, 10.356, 23.541], [0.84, 1.999, 14.722], [2.973, 5.101, 23.118], [10.89, 3.354, 22.005], [9.096, 8.237, 14.028], [8.227, 5.106, 23.105], [4.271, 6.854, 23.49], [5.636, 6.855, 22.015], [5.045, 1.552, 19.369], [4.27, 10.354, 23.496], [3.218, 0.837, 16.376], [10.813, 7.058, 19.857], [4.222, 3.535, 16.375], [9.473, 1.605, 21.523], [5.967, 1.954, 17.737], [1.505, 5.104, 21.722], [5.634, 10.355, 22.017], [6.987, 5.131, 19.569], [8.364, 4.592, 15.697], [6.016, 10.339, 19.883], [7.488, 10.463, 15.477], [4.219, 8.609, 21.535], [3.384, 0.387, 18.931], [8.486, 9.051, 18.033], [1.768, 8.685, 17.89], [7.872, 4.122, 18.124], [6.748, 8.606, 21.721], [5.637, 3.354, 22.014], [3.97, 4.829, 19.396], [1.228, 2.548, 17.691], [6.751, 1.603, 21.728], [2.632, 5.699, 18.359], [10.892, 6.855, 22.003], [1.636, 6.223, 16.792], [9.524, 6.858, 23.473], [7.08, 10.353, 23.539], [8.226, 8.606, 23.106], [9.476, 5.107, 21.52], [2.528, 2.64, 15.889], [1.826, 3.355, 23.541], [9.522, 10.358, 23.483], [4.223, 1.602, 21.534], [5.228, 8.751, 17.861], [3.432, 9.527, 17.32], [0.536, 3.232, 19.766], [8.228, 1.604, 23.11], [10.888, 10.358, 22.008], [4.271, 3.351, 23.49], [10.51, 8.603, 18.875], [1.761, 1.514, 19.472], [6.751, 5.106, 21.72], [7.081, 3.359, 23.536], [1.829, 6.852, 23.536], [5.71, 6.771, 19.932], [9.521, 3.357, 23.476], [8.747, 8.884, 15.866], [4.222, 5.101, 21.534], [6.179, 3.592, 16.689], [1.504, 1.606, 21.726], [7.082, 6.857, 23.534], [8.892, 1.765, 14.644], [7.859, 5.777, 14.925], [10.626, 4.714, 17.861], [10.331, 7.255, 16.918], [0.577, 3.571, 18.437], [7.883, 6.892, 15.914], [5.041, 0.652, 14.691], [7.683, 1.276, 15.116], [10.097, 3.875, 14.44], [6.794, 2.735, 10.518], [3.996, 7.913, 15.111], [9.39, 7.118, 13.348], [5.502, 5.029, 18.097], [8.857, 5.903, 13.821], [2.568, 3.572, 12.134], [3.547, 2.162, 14.105], [5.637, 3.047, 11.146], [4.725, 7.291, 14.17], [6.506, 5.39, 14.562], [3.046, 7.313, 15.896], [4.079, 4.729, 13.879]]}, "notes_on_the_results": {"known_limit": "Where our DFT code holds a lanthanide's 4f shell in the core, it uses pslibrary's PAW files with an added f projector. That projector was set by agreement with VASP, so a repeat in VASP isn't wholly independent. "}, "run_times": ["melt and quench of 2 cells with the learned potential PET-MAD, 64 runs (164 atoms): 2,099 to 4,952 s each on 4 vCPUs (AMD EPYC, Intel Xeon).", "r²SCAN relaxation in our DFT code, 128 runs (164 atoms): 104 to 811 s each on 16 vCPUs (AMD EPYC, Intel Xeon).", "HSE06 single point in our DFT code, 4 runs (164 atoms): 453 to 1,046 s each on 16 vCPUs (AMD EPYC, Intel Xeon)."]}